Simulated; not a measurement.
{"formula": "AuSe6Br2", "space_group": "P-1", "property": "Bader charges", "method": {"name": "r²SCAN+rVV10, with Bader's analysis of the density", "program": "our DFT code", "known_error": "In our tests on over 100 crystals, our DFT code's and VASP's mean charges of an element differed by 0.01 e in the median, and by about 0.3 e at most, in perchlorates, where our DFT code's match a calculation with all the electrons."}, "notes": ["A Bader charge is not an oxidation state: in a salt it's usually smaller, and in an alloy it also counts how the atoms share the space.", "Our own script averages the atoms' charges, and gives any maximum of the density on a bond between two like atoms of a non-metal or metalloid to those atoms.", "The values leave out spin–orbit coupling.", "The remaining notes are on the crystal's structure and ground state.", "A non-collinear magnetic order, of which none was calculated, may be lower.", "r²SCAN+rVV10 can choose the wrong magnetic order, or give one to a crystal that really has none."], "caution": "The crystal's structure or ground state is in some doubt; see the notes after the results.", "structure": {"cell": {"a": 4.299, "b": 7.752, "c": 8.038, "alpha": 66.51, "beta": 87.55, "gamma": 83.39}, "sites": [["Au", "1a", 0, 0, 0], ["Se", "2i", 0.0752, 0.516, 0.7634], ["Se", "2i", 0.1637, 0.7223, 0.2888], ["Se", "2i", 0.1562, 0.2231, 0.4809], ["Br", "2i", 0.429, 0.8392, 0.8493]], "relaxed_in": "r²SCAN+rVV10", "starting_structure": "a calculated one, made by putting other elements into a structure from the Materials Project or the Crystallography Open Database and relaxing it with the learned potential PET-OMat"}, "values": {"mean_charges_e": {"Au": 0.32, "Se": 0.08, "Br": -0.41}, "mean_basin_volumes_Å3": {"Au": 22.2, "Se": 26.2, "Br": 32.2}}, "ground_state": {"method": "r²SCAN+rVV10", "program": "our DFT code", "energy_above_hull_meV_per_atom": 27, "magnetic_order": "antiferromagnetic"}, "notes_on_the_results": {"notes": ["The remaining notes are on the crystal's structure and ground state.", "In r²SCAN+rVV10, a gap as narrow as this crystal's is often half the real one, or less."]}, "run_times": {"this_property": ["Our DFT code, r²SCAN+rVV10 single point with Bader charges (18 atoms, 180 k-points, spin-polarised): 3.2 min on 16 vCPUs (Intel Xeon)."]}}